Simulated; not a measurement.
{"formula": "LiZnNbO4", "space_group": "P4_322", "property": "relaxed structure and ground state", "method": {"name": "LDA", "program": "dft", "in_general": "The crystal is relaxed with density functional theory in a plane-wave PAW code, using LDA, the local density approximation, with spin. DFT starts from a learned potential's guess (PET-MAD or PET-OMat) where that lies near the starting structure, and from the starting structure too where the guess goes far. A few collinear magnetic orders are tried wherever a moment survives, and the relaxation keeps the starting symmetry unless such an order lowers it. All this is at 0 K, for perfectly ordered crystals, without zero-point energy, spin–orbit coupling, a Hubbard U or long-range dispersion forces.", "caveats": ["Its PAW files were made for PBE, and in tests two programs' LDA formation energies typically differed by 0.01 eV per atom, and by 0.02 in oxides."]}, "values": {"volume_Å3_per_atom": 10.54, "density_g_per_cm3": 5.16, "formation_energy_eV_per_atom": -2.534, "band_gap_eV": 2.89, "least_direct_gap_eV": 3.03, "magnetic_order": "none"}, "structure": {"cell": {"a": 5.986, "c": 8.237}, "sites": [["Li", "4a", 0, 0.215, 0], ["Zn", "4c", 0.2577, 0.2577, 0.625], ["Nb", "4b", 0.5, 0.2133, 0], ["O", "8d", 0.0145, 0.2606, 0.2512], ["O", "8d", 0.2656, 0.481, 0.014]], "relaxed_in": "LDA", "starting_structure": "a measured one from the Crystallography Open Database", "before_relaxation": {"space_group": "P4_322", "cell": {"a": 6.08, "c": 8.399}, "sites": [["Li", "4a", 0, 0.2254, 0], ["Zn", "4c", 0.2619, 0.2619, 0.625], ["Nb", "4b", 0.5, 0.2156, 0], ["O", "8d", 0.0186, 0.2637, 0.2549], ["O", "8d", 0.2679, 0.4794, 0.0172]]}}, "measured": ["Measured at an unlisted temperature: a = 6.080 Å and c = 8.399 Å (Marin et al., Journal of Solid State Chemistry 113, 413, 1994; COD 1544336). The relaxed volume is 4.9% smaller. In the measured cell, the relaxed fractional coordinates put every atom within 0.07 Å of its measured place."], "notes_on_the_results": {"notes": ["Relaxed LiZnNbO₄: space group P4_322, 28 atoms in the primitive cell, 10.54 Å³ per atom, 5.16 g/cm³", "Neighbours: Li has 6 O (2 at 1.97, 2 at 2.09 and 2 at 2.25 Å) [LiO₆ octahedron, uneven bonds, angles 80 to 105°]. Zn has 4 O (2 at 1.92 and 2 at 1.94 Å) [ZnO₄ tetrahedron]. Nb has 6 O (2 at 1.86, 2 at 1.97 and 2 at 2.13 Å) [NbO₆ octahedron, uneven bonds, angles 78 to 101°]. O1 has 1 Nb at 1.86 Å, 1 Zn at 1.92 Å and 2 Li at 1.97 and 2.09 Å. O2 has 1 Zn at 1.94 Å, 2 Nb at 1.97 and 2.13 Å and 1 Li at 2.25 Å. The shortest Li–Li distance is 2.75 Å, Li–Nb 2.96 Å, Nb–Nb 3.18 Å, Zn–Nb 3.33 Å, Li–Zn 3.38 Å and Zn–Zn 3.56 Å.", "Formation energy: −2.534 eV per atom, from bcc Li (space group Im-3m), hcp Zn (space group P6_3/mmc), bcc Nb (space group Im-3m) and O₂ molecules.", "Magnetism: no moments survive from a start with parallel spins.", "Band gap (LDA): 2.89 eV, indirect, from M to Γ. The least direct gap is 3.03 eV, at Γ."]}, "run_times": {"this_calculation": ["The learned potential PET-MAD, first guess at the structure, which DFT may not use (28 atoms): 12 s on 4 vCPUs (Intel Xeon).", "LDA single point, 2 runs (28 atoms): 17 s (150 k-points) and 18 s (36 k-points, spin-polarised) on 4 vCPUs.", "LDA relaxation (28 atoms, 36 k-points, 7 steps): 14 s on 4 vCPUs (AMD EPYC).", "LDA single point with band energies (28 atoms, 36 k-points, bands at 65 k-points): 15 s on 16 vCPUs (Intel Xeon).", "LDA single point with band energies, 2 runs (28 atoms, 36 k-points): 11 s (bands at 12 k-points) and 29 s (bands at 22 k-points) on 4 vCPUs (AMD EPYC).", "Together these used 11 vCPU-minutes."]}}